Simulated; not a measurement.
{"film": "amorphous In–Si–Zn oxide (In:Si:Zn = 3:1:2)", "defect": "an oxygen vacancy", "series": "Oxygen vacancies in amorphous In–Si–Zn oxide (In:Si:Zn = 3:1:2), from site to site", "method": "Plane-wave PAW DFT in our DFT code, at the one k-point (¼, ¼, ¼) and at the film's own fixed lattice. r²SCAN found the structures, with the middle of a smooth cutoff at 330 eV in the searches and then at 540 eV. HSE06, DD-PBE0 and HISS are single points at those structures, at 510 eV. DD-PBE0 has 1/ε∞ = 0.282 of exact exchange, by the film's calculated ε∞, and HISS is a double range-separated hybrid. An even number of electrons was relaxed without spin, and then tested for a lower magnetic state in r²SCAN, but in the hybrids only at saddles with a narrow gap. \"HSE06, relaxed\" is no single point, but has each structure converged again in HSE06. At each charge DFT relaxed starting structures about the site, and for a full shell that stayed there a learned potential proposed more. The lowest form at the site was taken, which needn't be the lowest in the cell. Where hops were searched, it then settled, step by step, into any lower minimum that it reaches with its electrons kept, either over less than 0.2 eV or, if that minimum is no hop away, by a way no higher than its lowest hop. Values are for the settled form unless they say otherwise. A vacancy lies at that O site of the perfect film which is left over when all O are matched to those by the least movement, so it can move while trapped electrons stay on some of the same metals. An ionised one often settles at another site, and its main level then includes that move. Annealing, which wasn't done, would let an ionised one find lower sites and the glass close up further about it, and so raise its levels. Where no other start held two electrons, some moved metals or an O by 1 to 3 Å to make room for them, and how fast such a form arises is unknown. A formation energy has the Fermi level at the conduction edge, counts O from ½O₂ and H from ½H₂ at rest, and has Kumagai and Oba's correction for a charge's images. A level (q/q′) is the Fermi level at which those charges tie. Levels are counted from the same method's conduction edge in the perfect cell, with its atoms at rest, so a negative one is in the gap and a positive one in the band. That edge is at Γ, from a 2×2×2 mesh. Electrons that spread over more than a quarter of the atoms are the band's, and give no value. Atoms' shares and charges, lengths and harmonic wavenumbers are r²SCAN's. A free energy adds the ideal gas and three modes for each atom that comes or goes, and no other change in the film's vibrations or edges. To see whether the glass itself had relaxed, each full shell's form was undone, with any missing O put back in the best of up to 25 holes. A form one hop away wasn't, and may include such a gain. It's the end of one of the lowest few hops, and others may end lower. A metal counts as bonded to O and to H within 2.65 and 2.45 Å for In, 2.15 and 1.95 Å for Si and 2.5 and 2.25 Å for Zn. A bond to O is broken or made if it passes that by 0.15 Å on both sides. Coordinates are in Å from the O, the vacant site, the H or the middle of two H.", "film's_making": "The film is modelled by 6 cubic and periodic cells of 145 atoms, with no surface and no hydrogen of their own. They're fully oxidised (In at +3, Si at +4, Zn at +2), so no cation dopes them, and they have no carriers. A learned potential cooled each from a melt, at 30 K/ps from 1,900 to 700 K, at no pressure. Its cations began mixed at random, and cells so small can't show whether they would separate. r²SCAN relaxed the cells to zero pressure, though a cube keeps a shear stress, mostly of 1 to 2 GPa, and aged them: it put a vacancy (neutral, and +2) or a proton at each O, or a hydride beside each metal atom, relaxed, undid that and relaxed again, and kept forms that were over 0.04 eV lower with no O–O or metal–metal bond. A wider search can still find lower ones. A sputtered or ALD film isn't made so, and its structure may differ.", "known_errors": "A random sample of defects was repeated, across some tens of amorphous oxides of In or Sn with various other cations. At the same structures, 34 r²SCAN levels differed in VASP by 0.03 eV, and 70 formation energies by 0.05 (root mean squares; 2 and 4% of the gap). From each method's conduction edge, 136 levels lay on average 0.53 eV higher in r²SCAN than in the RPA with G₀W₀'s edge, and 0.38 higher in HSE06 (20 and 14% of G₀W₀'s gap). DD-PBE0's and HISS's differed from the RPA's by 2 and 4% of it (root mean squares), though their gaps are 19 and 23% wider. None of those was a one-electron level, or that of a hydroxyl's own search. The following tests are of the same methods in amorphous In–Ga–Zn oxides, and not in this film. At 34 sites r²SCAN's search was repeated with twice the effort and another seed. Of their 60 forms, 49 kept their energy within 0.05 eV. Seven came out lower, by up to 0.4 eV (about 30% of r²SCAN's gap), and four higher, by up to 0.75. Forms in five compositions were relaxed again in cells eight times as large, in r²SCAN at the lower cutoff and with no new search. Some bare vacancies then gave their electrons to the band, and fell by 0.4 to 1.5 eV (30% of r²SCAN's gap or more), so the small cell can hold forms that a film wouldn't. They were all three neutral ones whose filled level lay within 0.3 eV of the conduction edge, three of 13 from there to 0.7, and seven of nine at +1 within 0.6, but none of 13 deeper forms. With electrons kept at the defect, 39 levels moved by 0.05 eV (root mean square; 4% of that gap), and 81 formation energies by 0.06, but 20 others, in which more than five atoms move over 0.5 Å, by 0.18 (15%). Where the ionised vacancy barely stays at its site, how far it settles depends on the search. ", "lab_check": "Nothing that this method gives for defects in this film has been checked against measurements. Against six measured amorphous oxides with Sn or Mg, HSE06's gaps were on average 31% too narrow, and HISS's and DD-PBE0's 12 and 15% off (root mean squares). What follows is of the same method in oxides of In, Ga and Zn alone. We found no measured thermodynamic level or formation energy of this defect in an amorphous film, so those and their trends with composition are unchecked. In crystalline ZnO, each method makes the vacancy deep, with no stable +1 charge, as is observed. Its filled level's depth there was 32% (1.0 eV) less than its absorption peak's energy in HSE06, which misses our bar of 0.8 eV, and 9 to 11% less in DD-PBE0 and HISS. With no bar set, 53 neutral vacancies' filled levels in amorphous InGaZnO₄ were compared with the mean optical depths of states in two sorts of transistor, which were put down to vacancies only by comparison with DFT. On average HSE06's were 17 and 31% too shallow, DD-PBE0's 36 and 13% too deep, and HISS's within 15%. HSE06's gap of amorphous InGaZnO₄ is 21% under measured ones, and DD-PBE0's and HISS's are 8 to 9% over.", "cell": {"atoms": "In30 Si10 Zn20 O85", "side_Å": 12.18, "film's_density_g/cm³": 5.81}, "site": "cell 1, site 92 (In4), an O that was chosen at random, apart from its cell's others", "that_O_in_the_perfect_film": {"its_metals_(and_how_many_O_each_has)": "In at 2.11 Å (5 O), In at 2.13 Å (6 O), In at 2.19 Å (6 O), In at 2.39 Å (5 O)", "Bader_charge_e": -1.29, "electron's_potential_energy_over_the_mean_at_O_eV": 0.4, "atoms_within_3.5_Å_xyz": "O 0.00 0.00 0.00; In -1.49 -1.28 -0.77; In -0.60 -0.35 2.01; In 1.95 -0.24 -0.97; In 0.68 2.27 0.36; O 0.66 1.41 2.29; O 1.61 1.83 -1.40; O -1.45 -2.15 1.18; O -2.24 0.51 -1.73; O 1.33 -1.49 2.29; O 2.11 -2.30 -0.15; O 1.28 -1.48 -2.49; O -2.71 0.66 1.73; O 3.20 0.65 0.51"}, "cell's_gap_eV": {"r²SCAN": 1.55, "HSE06": 2.65, "DD-PBE0": 3.65, "HISS": 3.57, "HSE06, relaxed": 2.72}, "calculated_static_permittivity_in_the_correction": 13.3, "charges": [{"charge": "+2", "starting_structures": "28", "film's_change": {"furthest_move": "O by 0.79 Å", "move_over_0.5_Å": "3 O, 1 Zn and 1 In", "bonds_broken": "2 Zn–O", "bonds_made": "1 Si–O and 4 Zn–O"}, "atoms_within_3.5_Å_xyz": "O 0.91 1.45 -1.33; In -0.82 -0.34 2.06; In 2.15 -0.22 -1.12; O 0.26 1.43 2.11; In 0.74 2.51 0.40; O -2.11 0.38 -1.60; O -1.54 -2.00 0.99; In -1.95 -1.66 -1.01; O 1.19 -1.24 2.18; O 2.04 -2.11 -0.17; O 3.14 0.96 0.33; O -2.78 0.67 1.77; O 1.51 -1.48 -2.62; Si 1.83 -2.49 1.37", "formation_energy_eV": {"r²SCAN": 3.43, "HSE06": 3.45, "DD-PBE0": 4.34, "HISS": 4.52, "HSE06, relaxed": 3.51}, "of_which_the_images'_correction_in_r²SCAN_eV": 0.39, "a_lower_form_one_hop_away": {"hop": "the vacancy moves", "barrier_in_r²SCAN_eV": 0.38, "formation_energy_eV": {"r²SCAN": 2.73, "HSE06": 2.75, "DD-PBE0": 3.63, "HISS": 3.75, "HSE06, relaxed": 2.81}}}, {"charge": "+1", "starting_structures": "4", "trapped_electrons": {"of_the_highest_filled_level": "In with 4 O has 22% (and gains 0.35 e), In with 5 O has 9% (and gains 0.16 e)", "closest_of_those_metals": "In–In at 3.12 Å, against 3.07 in the perfect film"}, "film's_change": {"furthest_move": "O by 0.75 Å", "move_over_0.5_Å": "3 O and 1 Zn", "bonds_broken": "2 Zn–O", "bonds_made": "1 Si–O and 2 Zn–O"}, "trapped_electrons'_Kohn–Sham_level_eV": {"r²SCAN": -0.36, "HSE06": -0.75, "DD-PBE0": -1.6, "HISS": -1.16, "HSE06, relaxed": -0.87}, "formation_energy_eV": {"r²SCAN": 3.52, "HSE06": 3.41, "DD-PBE0": 3.91, "HISS": 4.23, "HSE06, relaxed": 3.43}, "of_which_the_images'_correction_in_r²SCAN_eV": 0.1}, {"charge": "0", "starting_structures": "35", "trapped_electrons": {"of_the_highest_filled_level": "In with 3 O has 27% (and gains 0.87 e), In with 5 O has 9% (and gains 0.27 e)", "closest_of_those_metals": "In–In at 2.92 Å, against 3.07 in the perfect film"}, "film's_change": {"furthest_move": "O by 1.42 Å", "move_over_0.5_Å": "3 O and 1 Zn", "bonds_broken": "2 In–O and 3 Zn–O", "bonds_made": "1 In–O and 4 Zn–O"}, "atoms_within_3.5_Å_xyz": "In -1.31 -1.26 -0.77; O 0.90 1.53 -1.32; In -0.85 -0.46 2.00; In 2.10 -0.16 -1.09; O 0.27 1.40 2.13; In 0.72 2.52 0.46; O -2.18 0.52 -1.71; O 1.22 -1.35 2.30; O 2.13 -2.05 -0.13; O 1.37 -1.44 -2.55; O 3.13 0.98 0.40; Si 1.81 -2.50 1.36; O -2.81 0.64 1.81", "trapped_electrons'_Kohn–Sham_level_eV": {"r²SCAN": -1.17, "HSE06": -1.81, "DD-PBE0": -2.72, "HISS": -2.41}, "formation_energy_eV": {"r²SCAN": 3.09, "HSE06": 2.81, "DD-PBE0": 2.86, "HISS": 3.19}}], "level_(+2/0)_from_the_conduction_edge_eV": {"r²SCAN": -0.17, "HSE06": -0.32, "DD-PBE0": -0.74, "HISS": -0.67}, "that_level_with_the_lower_forms_one_hop_away_eV": {"r²SCAN": 0.18, "HSE06": 0.03, "DD-PBE0": -0.39, "HISS": -0.28}, "stable_charge_at_the_conduction_edge,_before_any_hop": {"r²SCAN": "0", "HSE06": "0", "DD-PBE0": "0", "HISS": "0"}, "those_methods_agree_on_it": true, "levels_with_every_charge_at_the_chosen_site_eV": {"(+2/+1)": {"r²SCAN": 0.1, "HSE06": -0.03, "DD-PBE0": -0.43, "HISS": -0.29, "HSE06, relaxed": -0.08}, "(+1/0)": {"r²SCAN": -0.44, "HSE06": -0.6, "DD-PBE0": -1.06, "HISS": -1.04}}, "correlation_energy_U_there,_the_second_electron's_level_less_the_first's_eV": {"r²SCAN": -0.53, "HSE06": -0.57, "DD-PBE0": -0.62, "HISS": -0.76}, "notes": ["At charge +1, in r²SCAN, the highest filled level lies over the conduction edge or within 0.6 eV of it, so in a larger cell the band may take its electrons.", "At charge 0, relaxing in HSE06 led to another structure, with a move of 0.6 Å, so that has no value.", "In r²SCAN and HSE06, the other charge is the stable one after that hop."], "note_on_the_runs": "A run of rough relaxations has up to four, with the time of all and the steps of the longest.", "run_times": ["rough r²SCAN relaxations of a search, in our DFT code, 49 runs (144 to 145 atoms): 72 to 2,678 s each on 4 vCPUs (AMD EPYC, Intel Xeon).", "relaxations with a learned potential, and not DFT, 2 runs (144 atoms): 7 to 8 s each on one shared H100.", "r²SCAN relaxation and single point, in our DFT code, 6 runs (144 to 145 atoms): 111 to 806 s each on 8 vCPUs (AMD EPYC, Intel Xeon).", "single points in HSE06, DD-PBE0, HISS, with the search for lower states, in our DFT code, 4 runs (144 to 145 atoms): 40 to 77 s each on one H100.", "HSE06 relaxation and single point, in our DFT code, 4 runs (144 to 145 atoms): 20 to 43 s each on one H100.", "the molecule O₂ in each method, in our DFT code (2 atoms): 42 s on one H200.", "r²SCAN force constants by finite differences, in our DFT code (145 atoms): 123 s on 8 vCPUs (AMD EPYC).", "single points in r²SCAN, HSE06, DD-PBE0, HISS, with the search for lower states, in our DFT code (145 atoms): 98 s on one H100.", "single points in HSE06, with the search for lower states, in our DFT code (145 atoms): 28 s on one H100."]}